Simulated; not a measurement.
{"series": "dissociative adsorption, as the crystal changes (reaction: CCl₄(g) → CCl₃* + Cl*; face: (111)A-2×2; cover of the other sites: none; site: two bonded surface atoms)", "what_changes": "the crystal", "about": "These values are gathered from the members' own records, and the series may have further members that aren't given here. A pair of members is compared in the methods that have both. The methods disagree on it if two put it in opposite orders, each by more than any stated margin, and it's otherwise too close to tell if one is within that margin. Signs are counted likewise. A percentage is null where the mean size is within the margin. Agreement between methods doesn't show that they're right.", "quantities": [{"quantity": "the barrier from the lowest earlier minimum on the surface to the saddle, in eV", "methods_and_checks": ["Plane-wave PAW DFT on slabs in the DFT code, with no zero-point terms. A learned potential proposed the structures, r²SCAN+rVV10 converged them, and any other method is a single point on those. This sort of step missed our check against measurements. Against 3 measured activation energies of hydrides' and HCl's sticking on Si(001) and Ge(001), with zero-point terms added and the lowest of our mechanisms for each, r²SCAN+rVV10 was off by 0.33 eV on average (98% of their mean size), and too low in each. On the same structures the error was 0.26 eV (77%) in HSE06-D3(BJ), 0.21 eV (62%) in rev-vdW-DF2, 0.19 eV (57%) in RPBE. An apparent activation energy of sticking is only a rough measure of the saddle's energy from the gas. RPBE has no dispersion term, so can put a state that dispersion binds, as it does a large adsorbed molecule, far too high. The methods' agreement is therefore also counted without it."], "members": [{"member": "GaAs, at two bonded surface atoms (bare Ga and bare As)", "note": "Its own record lists a doubt. One of its states has partly filled levels, and so no true spin state. Its reaction energy is for the product in which CCl₃ goes to the Ga atom and Cl to the As atom, and its other values are for a path on which CCl₃ goes to the As atom and Cl to the Ga atom.", "r²SCAN+rVV10": 0.37, "HSE06-D3(BJ)": 0.67, "rev-vdW-DF2": 0.34, "RPBE": 0.39}, {"member": "InP, at two bonded surface atoms (bare In and bare P)", "note": "Its own record lists a doubt. One of its states has partly filled levels, and so no true spin state.", "r²SCAN+rVV10": 0.48, "HSE06-D3(BJ)": 0.83, "rev-vdW-DF2": 0.45, "RPBE": 0.39}], "agreement": {"margin": 0.03, "all methods but RPBE": {"on_each_member's_sign": {"agree": 2, "disagree": 0}, "on_each_pair's_order": {"agree": 1, "disagree": 0}}, "all methods": {"on_each_member's_sign": {"agree": 2, "disagree": 0}, "on_each_pair's_order": {"agree": 0, "disagree": 0, "too_close_to_tell": 1}}, "HSE06-D3(BJ) against r²SCAN+rVV10": {"on_each_member's_sign": {"agree": 2, "disagree": 0}, "on_each_pair's_order": {"agree": 1, "disagree": 0}, "mean_difference": 0.325, "mean_absolute_difference_as_percent_of_the_mean_size": 76.5, "mean_absolute_difference_in_changes_between_members_as_percent_of_their_mean_size": 45.5}, "rev-vdW-DF2 against r²SCAN+rVV10": {"on_each_member's_sign": {"agree": 2, "disagree": 0}, "on_each_pair's_order": {"agree": 1, "disagree": 0}, "mean_difference": -0.03, "mean_absolute_difference_as_percent_of_the_mean_size": 7.1, "mean_absolute_difference_in_changes_between_members_as_percent_of_their_mean_size": 0.0}, "RPBE against r²SCAN+rVV10": {"on_each_member's_sign": {"agree": 2, "disagree": 0}, "on_each_pair's_order": {"agree": 0, "disagree": 0, "too_close_to_tell": 1}, "mean_difference": -0.035, "mean_absolute_difference_as_percent_of_the_mean_size": 12.9, "mean_absolute_difference_in_changes_between_members_as_percent_of_their_mean_size": 100.0}}}, {"quantity": "the largest rise on the whole way from the reactants to the products, any desorption included, in eV", "methods_and_checks": ["Plane-wave PAW DFT on slabs in the DFT code, with no zero-point terms. A learned potential proposed the structures, r²SCAN+rVV10 converged them, and any other method is a single point on those. This sort of step missed our check against measurements. Against 3 measured activation energies of hydrides' and HCl's sticking on Si(001) and Ge(001), with zero-point terms added and the lowest of our mechanisms for each, r²SCAN+rVV10 was off by 0.33 eV on average (98% of their mean size), and too low in each. On the same structures the error was 0.26 eV (77%) in HSE06-D3(BJ), 0.21 eV (62%) in rev-vdW-DF2, 0.19 eV (57%) in RPBE. An apparent activation energy of sticking is only a rough measure of the saddle's energy from the gas. RPBE has no dispersion term, so can put a state that dispersion binds, as it does a large adsorbed molecule, far too high. The methods' agreement is therefore also counted without it."], "members": [{"member": "GaAs, at two bonded surface atoms (bare Ga and bare As)", "note": "Its own record lists a doubt. One of its states has partly filled levels, and so no true spin state. Its reaction energy is for the product in which CCl₃ goes to the Ga atom and Cl to the As atom, and its other values are for a path on which CCl₃ goes to the As atom and Cl to the Ga atom.", "r²SCAN+rVV10": 0.37, "HSE06-D3(BJ)": 0.67, "rev-vdW-DF2": 0.34, "RPBE": 0.63}, {"member": "InP, at two bonded surface atoms (bare In and bare P)", "note": "Its own record lists a doubt. One of its states has partly filled levels, and so no true spin state.", "r²SCAN+rVV10": 0.48, "HSE06-D3(BJ)": 0.83, "rev-vdW-DF2": 0.45, "RPBE": 0.61}], "agreement": {"margin": 0.03, "all methods but RPBE": {"on_each_member's_sign": {"agree": 2, "disagree": 0}, "on_each_pair's_order": {"agree": 1, "disagree": 0}}, "all methods": {"on_each_member's_sign": {"agree": 2, "disagree": 0}, "on_each_pair's_order": {"agree": 0, "disagree": 0, "too_close_to_tell": 1}}, "HSE06-D3(BJ) against r²SCAN+rVV10": {"on_each_member's_sign": {"agree": 2, "disagree": 0}, "on_each_pair's_order": {"agree": 1, "disagree": 0}, "mean_difference": 0.325, "mean_absolute_difference_as_percent_of_the_mean_size": 76.5, "mean_absolute_difference_in_changes_between_members_as_percent_of_their_mean_size": 45.5}, "rev-vdW-DF2 against r²SCAN+rVV10": {"on_each_member's_sign": {"agree": 2, "disagree": 0}, "on_each_pair's_order": {"agree": 1, "disagree": 0}, "mean_difference": -0.03, "mean_absolute_difference_as_percent_of_the_mean_size": 7.1, "mean_absolute_difference_in_changes_between_members_as_percent_of_their_mean_size": 0.0}, "RPBE against r²SCAN+rVV10": {"on_each_member's_sign": {"agree": 2, "disagree": 0}, "on_each_pair's_order": {"agree": 0, "disagree": 0, "too_close_to_tell": 1}, "mean_difference": 0.195, "mean_absolute_difference_as_percent_of_the_mean_size": 45.9, "mean_absolute_difference_in_changes_between_members_as_percent_of_their_mean_size": 118.2}}}, {"quantity": "the saddle's energy from the gas, in eV", "methods_and_checks": ["Plane-wave PAW DFT on slabs in the DFT code, with no zero-point terms. A learned potential proposed the structures, r²SCAN+rVV10 converged them, and any other method is a single point on those. This sort of step missed our check against measurements. Against 3 measured activation energies of hydrides' and HCl's sticking on Si(001) and Ge(001), with zero-point terms added and the lowest of our mechanisms for each, r²SCAN+rVV10 was off by 0.33 eV on average (98% of their mean size), and too low in each. On the same structures the error was 0.26 eV (77%) in HSE06-D3(BJ), 0.21 eV (62%) in rev-vdW-DF2, 0.19 eV (57%) in RPBE. An apparent activation energy of sticking is only a rough measure of the saddle's energy from the gas. RPBE has no dispersion term, so can put a state that dispersion binds, as it does a large adsorbed molecule, far too high. The methods' agreement is therefore also counted without it."], "members": [{"member": "GaAs, at two bonded surface atoms (bare Ga and bare As)", "note": "Its own record lists a doubt. One of its states has partly filled levels, and so no true spin state. Its reaction energy is for the product in which CCl₃ goes to the Ga atom and Cl to the As atom, and its other values are for a path on which CCl₃ goes to the As atom and Cl to the Ga atom.", "r²SCAN+rVV10": -0.05, "HSE06-D3(BJ)": 0.15, "rev-vdW-DF2": -0.01, "RPBE": 0.63}, {"member": "InP, at two bonded surface atoms (bare In and bare P)", "note": "Its own record lists a doubt. One of its states has partly filled levels, and so no true spin state.", "r²SCAN+rVV10": 0.0, "HSE06-D3(BJ)": 0.26, "rev-vdW-DF2": 0.05, "RPBE": 0.61}], "agreement": {"margin": 0.03, "all methods but RPBE": {"on_each_member's_sign": {"agree": 0, "disagree": 1, "too_close_to_tell": 1}, "on_each_pair's_order": {"agree": 1, "disagree": 0}}, "all methods": {"on_each_member's_sign": {"agree": 0, "disagree": 1, "too_close_to_tell": 1}, "on_each_pair's_order": {"agree": 0, "disagree": 0, "too_close_to_tell": 1}}, "HSE06-D3(BJ) against r²SCAN+rVV10": {"on_each_member's_sign": {"agree": 0, "disagree": 1, "too_close_to_tell": 1}, "on_each_pair's_order": {"agree": 1, "disagree": 0}, "mean_difference": 0.23, "mean_absolute_difference_as_percent_of_the_mean_size": null, "mean_absolute_difference_in_changes_between_members_as_percent_of_their_mean_size": 120.0}, "rev-vdW-DF2 against r²SCAN+rVV10": {"on_each_member's_sign": {"agree": 0, "disagree": 0, "too_close_to_tell": 2}, "on_each_pair's_order": {"agree": 1, "disagree": 0}, "mean_difference": 0.045, "mean_absolute_difference_as_percent_of_the_mean_size": null, "mean_absolute_difference_in_changes_between_members_as_percent_of_their_mean_size": 20.0}, "RPBE against r²SCAN+rVV10": {"on_each_member's_sign": {"agree": 0, "disagree": 1, "too_close_to_tell": 1}, "on_each_pair's_order": {"agree": 0, "disagree": 0, "too_close_to_tell": 1}, "mean_difference": 0.645, "mean_absolute_difference_as_percent_of_the_mean_size": null, "mean_absolute_difference_in_changes_between_members_as_percent_of_their_mean_size": 140.0}}}, {"quantity": "the adsorption energy, in eV", "methods_and_checks": ["Plane-wave PAW DFT on slabs in the DFT code, with no zero-point terms. A learned potential proposed the structures, r²SCAN+rVV10 converged them, and any other method is a single point on those. This sort of step missed our check against measurements. Against 3 measured activation energies of hydrides' and HCl's sticking on Si(001) and Ge(001), with zero-point terms added and the lowest of our mechanisms for each, r²SCAN+rVV10 was off by 0.33 eV on average (98% of their mean size), and too low in each. On the same structures the error was 0.26 eV (77%) in HSE06-D3(BJ), 0.21 eV (62%) in rev-vdW-DF2, 0.19 eV (57%) in RPBE. An apparent activation energy of sticking is only a rough measure of the saddle's energy from the gas. RPBE has no dispersion term, so can put a state that dispersion binds, as it does a large adsorbed molecule, far too high. The methods' agreement is therefore also counted without it."], "members": [{"member": "GaAs, at two bonded surface atoms (bare Ga and bare As)", "note": "Its own record lists a doubt. One of its states has partly filled levels, and so no true spin state. Its reaction energy is for the product in which CCl₃ goes to the Ga atom and Cl to the As atom, and its other values are for a path on which CCl₃ goes to the As atom and Cl to the Ga atom.", "r²SCAN+rVV10": -0.42, "HSE06-D3(BJ)": -0.52, "rev-vdW-DF2": -0.35, "RPBE": 0.24}, {"member": "InP, at two bonded surface atoms (bare In and bare P)", "note": "Its own record lists a doubt. One of its states has partly filled levels, and so no true spin state.", "r²SCAN+rVV10": -0.48, "HSE06-D3(BJ)": -0.56, "rev-vdW-DF2": -0.4, "RPBE": 0.22}], "agreement": {"margin": 0.03, "all methods but RPBE": {"on_each_member's_sign": {"agree": 2, "disagree": 0}, "on_each_pair's_order": {"agree": 1, "disagree": 0}}, "all methods": {"on_each_member's_sign": {"agree": 0, "disagree": 2}, "on_each_pair's_order": {"agree": 0, "disagree": 0, "too_close_to_tell": 1}}, "HSE06-D3(BJ) against r²SCAN+rVV10": {"on_each_member's_sign": {"agree": 2, "disagree": 0}, "on_each_pair's_order": {"agree": 1, "disagree": 0}, "mean_difference": -0.09, "mean_absolute_difference_as_percent_of_the_mean_size": 20.0, "mean_absolute_difference_in_changes_between_members_as_percent_of_their_mean_size": 33.3}, "rev-vdW-DF2 against r²SCAN+rVV10": {"on_each_member's_sign": {"agree": 2, "disagree": 0}, "on_each_pair's_order": {"agree": 1, "disagree": 0}, "mean_difference": 0.075, "mean_absolute_difference_as_percent_of_the_mean_size": 16.7, "mean_absolute_difference_in_changes_between_members_as_percent_of_their_mean_size": 16.7}, "RPBE against r²SCAN+rVV10": {"on_each_member's_sign": {"agree": 0, "disagree": 2}, "on_each_pair's_order": {"agree": 0, "disagree": 0, "too_close_to_tell": 1}, "mean_difference": 0.68, "mean_absolute_difference_as_percent_of_the_mean_size": 151.1, "mean_absolute_difference_in_changes_between_members_as_percent_of_their_mean_size": 66.7}}}, {"quantity": "the reaction energy, in eV", "methods_and_checks": ["Plane-wave PAW DFT on slabs in the DFT code, with no zero-point terms. A learned potential proposed the structures, r²SCAN+rVV10 converged them, and any other method is a single point on those. This sort of step missed our check against measurements. Against 3 measured activation energies of hydrides' and HCl's sticking on Si(001) and Ge(001), with zero-point terms added and the lowest of our mechanisms for each, r²SCAN+rVV10 was off by 0.33 eV on average (98% of their mean size), and too low in each. On the same structures the error was 0.26 eV (77%) in HSE06-D3(BJ), 0.21 eV (62%) in rev-vdW-DF2, 0.19 eV (57%) in RPBE. An apparent activation energy of sticking is only a rough measure of the saddle's energy from the gas. RPBE has no dispersion term, so can put a state that dispersion binds, as it does a large adsorbed molecule, far too high. The methods' agreement is therefore also counted without it."], "members": [{"member": "GaAs, at two bonded surface atoms (bare Ga and bare As)", "note": "Its own record lists a doubt. One of its states has partly filled levels, and so no true spin state. Its reaction energy is for the product in which CCl₃ goes to the Ga atom and Cl to the As atom, and its other values are for a path on which CCl₃ goes to the As atom and Cl to the Ga atom.", "r²SCAN+rVV10": -0.92, "HSE06-D3(BJ)": -1.02, "rev-vdW-DF2": -0.72, "RPBE": 0.15}, {"member": "InP, at two bonded surface atoms (bare In and bare P)", "note": "Its own record lists a doubt. One of its states has partly filled levels, and so no true spin state.", "r²SCAN+rVV10": -1.15, "HSE06-D3(BJ)": -1.22, "rev-vdW-DF2": -0.95, "RPBE": 0.01}], "agreement": {"margin": 0.03, "all methods but RPBE": {"on_each_member's_sign": {"agree": 2, "disagree": 0}, "on_each_pair's_order": {"agree": 1, "disagree": 0}}, "all methods": {"on_each_member's_sign": {"agree": 0, "disagree": 1, "too_close_to_tell": 1}, "on_each_pair's_order": {"agree": 1, "disagree": 0}}, "HSE06-D3(BJ) against r²SCAN+rVV10": {"on_each_member's_sign": {"agree": 2, "disagree": 0}, "on_each_pair's_order": {"agree": 1, "disagree": 0}, "mean_difference": -0.085, "mean_absolute_difference_as_percent_of_the_mean_size": 8.2, "mean_absolute_difference_in_changes_between_members_as_percent_of_their_mean_size": 13.0}, "rev-vdW-DF2 against r²SCAN+rVV10": {"on_each_member's_sign": {"agree": 2, "disagree": 0}, "on_each_pair's_order": {"agree": 1, "disagree": 0}, "mean_difference": 0.2, "mean_absolute_difference_as_percent_of_the_mean_size": 19.3, "mean_absolute_difference_in_changes_between_members_as_percent_of_their_mean_size": 0.0}, "RPBE against r²SCAN+rVV10": {"on_each_member's_sign": {"agree": 0, "disagree": 1, "too_close_to_tell": 1}, "on_each_pair's_order": {"agree": 1, "disagree": 0}, "mean_difference": 1.11, "mean_absolute_difference_as_percent_of_the_mean_size": 107.7, "mean_absolute_difference_in_changes_between_members_as_percent_of_their_mean_size": 39.1}}}]}